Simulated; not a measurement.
{"formula": "HfPd2", "space_group": "Cmcm", "property": "electric field gradients and quadrupole couplings", "method": {"name": "r²SCAN", "program": "our DFT code", "known_error": "In our tests on 74 crystals, 83 quadrupole couplings of various elements lay typically 10% from the measured ones, and within 25% four times in five, though small ones can be far off."}, "notes": ["The gradients are for atoms at rest. Vzz is the tensor's principal value of largest size. A coupling is the size of eQVzz/h, for the isotope's tabulated quadrupole moment Q (Stone, IAEA, INDC(NDS)-0833, 2021). A site's number counts its element's sites in the structure's order.", "Spin–orbit coupling is left out, which can move the gradients at and beside Hf. In our tests it moved some heavy elements' by next to nothing, and Bi's in Bi₂Se₃ by over half."], "caution": "Some of these results are doubtful; see the notes after them.", "values": {"sites": {"Hf": {"Vzz_1e21_V_per_m2": 5.25, "asymmetry": 0.38, "Vzz_axis": "along c", "isotope": "177Hf", "quadrupole_coupling_size_MHz": 428, "highest_NQR_line_MHz": 90.3}, "Pd1": {"Vzz_1e21_V_per_m2": -8.97, "asymmetry": 0.73, "isotope": "105Pd", "quadrupole_coupling_size_MHz": 143, "highest_NQR_line_MHz": 39.6}, "Pd2": {"Vzz_1e21_V_per_m2": 4.94, "asymmetry": 0.15, "isotope": "105Pd", "quadrupole_coupling_size_MHz": 78.8, "highest_NQR_line_MHz": 23.5}}}, "structure": {"cell": {"a": 3.646, "b": 13.113, "c": 4.196}, "sites": [["Hf", "4c", 0, 0.1017, 0.25], ["Pd", "4c", 0, 0.4285, 0.25], ["Pd", "4c", 0, 0.7559, 0.25]], "relaxed_in": "r²SCAN", "starting_structure": "a calculated one from the Alexandria database"}, "ground_state": {"method": "r²SCAN", "program": "our DFT code", "energy_above_hull_meV_per_atom": 14, "magnetic_order": "none"}, "notes_on_the_results": {"notes": ["The gradient at Pd1 and Pd2 is what is left of large parts that cancel. In our repeats of gradients over 0.3 × 10²¹ V/m² that passed our other checks, our DFT code's and VASP's sizes differed by over a quarter at 3 of 36 sites of Pd and 12 of 55 of Pt.", "At Pd1 and Pd2, a coarser mesh of k-points may change the gradient by up to a quarter, or by 0.04 × 10²¹ V/m² where it is small."]}, "run_times": {"this_property": ["Our DFT code, r²SCAN single point with electric field gradients (6 atoms, 3,840 k-points): 23 s on 16 vCPUs (AMD EPYC).", "Our DFT code, r²SCAN single point with electric field gradients (6 atoms, 1,920 k-points): 44 s on 4 vCPUs (AMD EPYC).", "Together these used 9.1 vCPU-minutes."]}}